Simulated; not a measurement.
{"material": "amorphous SiO₂/largely crystalline HfO₂ with an oxide layer of 50% Na and 50% Nb", "family": "dipole layers between amorphous silica and largely crystalline hafnia", "design": {"dopant": "Na", "codopant": "Nb", "share": 50}, "added_cations_1e14_per_cm2": {"Na": 3.63, "Nb": 3.63}, "method": "Learned potentials made this structure. NEP89 quenched the two films, and PET-MAD relaxed them, and then, with every mass set to 25 u, melted the middle of the stack at 5000 K, held it at 3200 K for 4.5 ps, cooled it to 1400 K in 9 ps and then to 100 K, and relaxed it. r²SCAN at 500 eV (PAW, Γ point, dipole correction) then relaxed it for up to 12 steps, towards 0.12 eV/Å. Atoms tagged 0 stayed where the potentials put them, and those tagged 2 moved as one body. The undoped stacks' and crystalline oxides' values were calculated beforehand in the DFT code, with the same PAW files. A threshold shift is the vacuum step of a blank, which is the same stack with a layer of HfO₂, less this stack's.", "check_against_measurements": "This method missed its check: for six elements, differences between mean shifts were 0.32 V off, where 0.25 was allowed and predicting no change gives 0.44. That supports a large change's direction, and not its size. The other quantities are unchecked. No measured shift was compared for Na. No measured shift was compared for Nb.", "limits": "There is no silicon channel, gate metal or fixed charge, and the layer was put at the interface by hand. The potentials have no explicit long-range electrostatics. PET-MAD's energies favour large dipoles more than r²SCAN's do, so it probably exaggerates differences between layers. The slab's free faces can set its gap. The melt's height is fixed by an assumed volume for each oxide, which the added thickness mostly repeats.", "note": "This is one small glass. Its step scatters from glass to glass by 0.6 to 1.2 V, depending on the layer, so only the mean of many is a prediction. A state's shares are as the DFT code divides it among the atoms, and another division would give other shares.", "zero_of_the_shifts": "The blank only adds HfO₂ to HfO₂, which should shift nothing, yet its vacuum step lies 0.26 ± 0.05 V from that of the stack with no layer, for an unknown cause. So the zero of these shifts is unsure by about that much, and those from the blank were mostly more negative than the measured ones.", "threshold_shift_of_all_cells_V": {"mean": -1.181, "standard_error": 0.086, "cells": 126, "mean_from_the_stack_with_no_layer": -0.92}, "r2SCAN": {"vacuum_step_hafnia_less_silica_eV": -0.934, "slab_gap_eV": 2.422, "highest_filled_state_shares": {"Si": 0.07, "O": 0.93, "Hf": 0.0, "Nb": 0.0, "Na": 0.0}, "lowest_empty_state_shares": {"Si": 0.0, "O": 0.33, "Hf": 0.08, "Nb": 0.59, "Na": 0.0}, "threshold_shift_V": -0.979, "largest_force_left_eV_per_angstrom": 0.087, "dopants": {"Na": {"effective_coordination_number": 4.72, "oxygen_bond_angstrom": 2.47, "share_of_its_oxygens_on_Si": 0.48, "share_of_its_oxygens_on_Hf": 0.57}, "Nb": {"effective_coordination_number": 4.16, "oxygen_bond_angstrom": 1.883, "share_of_its_oxygens_on_Si": 0.25, "share_of_its_oxygens_on_Hf": 0.69}}, "Si_O_Si_bridges": 43, "oxygens_on_one_Si": 10, "O_O_bonds": 0}, "structure_from_the_learned_potentials": {"cell_angstrom": [10.5, 10.5, 29.0], "elements": "Si Si O O O O Si Si O Si Si Si O O Si O O O O O Si Si Si O Si Si O O Si Si O Si O O O O O Si Si O O O O O O O O O O O Si O Si O O O Si O O O Si O O O O O O O O Si Si O O O O O O O O Hf Hf O Hf Hf O O Hf O O Hf Hf O O O Hf O O O O O O O Hf O O Hf Hf Hf Hf O O Hf Hf O O O Hf Hf O O O O O O Hf O O Hf Hf O O O O Hf O O Hf O O O Hf O Hf O O O O O Nb O O Nb Na O O Na Nb Na O Na O Nb O O", "tags": "01010001011101111101010101100000111011110001101110110101101000011001101012222211222222211221121212121111111222211221222111212212121221111122111111111111111111111111", "positions_angstrom": [[0.085, 1.847, 6.319], [1.079, 8.2, 9.362], [5.733, 1.923, 8.981], [1.539, 2.714, 10.86], [9.48, 2.924, 5.687], [9.494, 8.159, 6.259], [8.336, 3.964, 6.314], [1.022, 9.37, 12.224], [6.788, 7.422, 6.029], [3.058, 2.834, 11.331], [6.865, 2.332, 10.036], [0.063, 9.546, 16.096], [6.843, 3.628, 5.74], [3.348, 6.682, 11.754], [4.8, 7.238, 11.25], [3.172, 4.148, 12.363], [5.892, 6.054, 11.459], [2.354, 9.24, 13.12], [8.656, 5.58, 6.21], [8.292, 9.677, 13.098], [0.212, 9.227, 6.61], [1.044, 4.093, 9.95], [4.4, 2.756, 8.586], [1.12, 5.207, 11.211], [8.275, 7.118, 6.69], [8.773, 7.144, 9.788], [1.431, 9.156, 10.648], [4.267, 8.167, 5.247], [3.259, 9.254, 5.998], [3.869, 7.798, 8.366], [1.657, 8.867, 5.886], [5.261, 3.991, 6.001], [1.475, 10.202, 16.58], [8.363, 5.805, 10.592], [8.302, 8.297, 10.862], [4.216, 2.88, 5.376], [5.087, 8.507, 12.215], [7.07, 2.525, 12.975], [8.784, 8.272, 12.428], [3.949, 3.18, 10.062], [1.594, 2.156, 5.77], [10.28, 0.24, 6.123], [2.362, 7.375, 8.794], [4.752, 7.852, 9.742], [10.404, 8.203, 12.478], [8.092, 7.309, 8.311], [8.303, 1.736, 9.579], [3.618, 1.728, 12.345], [6.712, 3.934, 10.1], [3.715, 9.208, 7.568], [7.118, 5.009, 11.217], [8.534, 1.79, 13.388], [5.203, 6.975, 5.926], [6.5, 4.422, 17.955], [8.313, 3.641, 7.895], [6.603, 1.764, 11.558], [9.322, 0.349, 13.567], [0.012, 2.103, 7.92], [10.379, 7.155, 9.653], [4.516, 6.73, 7.366], [3.172, 1.799, 6.047], [5.078, 5.465, 5.301], [3.427, 1.845, 7.658], [1.819, 4.358, 8.653], [9.953, 3.683, 9.937], [3.462, 0.288, 5.49], [4.916, 3.97, 7.613], [0.287, 8.148, 15.232], [7.502, 4.072, 12.518], [9.313, 2.744, 8.788], [2.29, 5.56, 12.248], [0.502, 9.185, 8.228], [8.893, 1.031, 18.179], [4.303, 4.31, 21.94], [1.827, 2.554, 23.698], [4.636, 6.059, 23.752], [9.885, 2.552, 23.752], [1.827, 6.057, 23.698], [9.063, 4.253, 18.17], [4.126, 8.721, 13.975], [3.193, 9.556, 22.225], [7.076, 9.558, 23.696], [5.781, 7.805, 23.326], [0.529, 4.302, 23.327], [4.303, 0.807, 21.941], [1.775, 7.807, 21.739], [0.528, 7.803, 23.326], [6.039, 6.014, 19.824], [3.654, 9.611, 20.124], [0.531, 0.803, 23.327], [8.444, 9.555, 22.224], [8.217, 7.041, 13.321], [3.991, 2.277, 15.986], [9.555, 0.804, 21.94], [10.267, 0.867, 19.797], [7.026, 7.803, 21.739], [7.055, 7.847, 18.572], [1.827, 9.555, 23.698], [6.186, 9.902, 19.555], [7.077, 6.058, 23.699], [1.616, 5.969, 13.657], [1.666, 5.312, 16.522], [4.937, 4.276, 19.695], [1.748, 2.705, 14.358], [6.687, 10.079, 16.742], [7.716, 5.958, 18.509], [10.307, 4.259, 19.823], [3.192, 6.059, 22.225], [5.778, 0.806, 23.327], [4.635, 9.556, 23.751], [7.073, 2.555, 23.696], [7.972, 9.621, 18.326], [5.377, 7.988, 19.81], [9.886, 6.053, 23.749], [1.776, 4.306, 21.742], [4.593, 10.448, 14.76], [8.442, 2.553, 22.226], [8.443, 6.054, 22.224], [4.633, 2.559, 23.753], [1.083, 9.98, 19.307], [3.685, 2.576, 20.146], [3.258, 7.515, 15.301], [9.553, 4.302, 21.941], [8.787, 2.594, 20.194], [3.193, 2.558, 22.224], [7.025, 0.805, 21.74], [0.708, 2.555, 19.23], [5.778, 4.307, 23.328], [5.285, 3.929, 16.277], [7.023, 4.307, 21.742], [6.103, 2.417, 19.47], [1.776, 0.808, 21.74], [9.554, 7.805, 21.937], [2.647, 6.081, 18.298], [4.17, 0.362, 17.85], [3.976, 4.478, 14.801], [4.817, 0.856, 19.859], [3.515, 5.79, 20.126], [4.304, 7.808, 21.938], [9.885, 9.553, 23.751], [7.782, 2.695, 18.381], [1.68, 7.693, 17.479], [2.543, 9.392, 18.156], [8.882, 5.946, 20.114], [9.808, 0.12, 15.086], [0.154, 0.264, 12.577], [0.994, 5.68, 19.259], [6.472, 2.221, 16.702], [5.316, 0.692, 16.331], [6.552, 5.031, 15.134], [4.014, 7.768, 18.368], [1.59, 6.775, 15.416], [4.999, 0.117, 11.283], [9.556, 9.095, 17.268], [4.004, 4.516, 17.848], [10.472, 3.011, 12.557], [3.493, 2.803, 14.144], [0.114, 7.829, 19.89], [8.168, 6.666, 16.561], [1.662, 2.696, 16.925], [5.846, 7.849, 14.872], [7.252, 6.702, 14.973], [5.887, 2.468, 14.042], [8.927, 9.694, 20.107]]}, "structure_after_r2SCAN": {"cell_angstrom": [10.5, 10.5, 29.0], "elements": "Si Si O O O O Si Si O Si Si Si O O Si O O O O O Si Si Si O Si Si O O Si Si O Si O O O O O Si Si O O O O O O O O O O O Si O Si O O O Si O O O Si O O O O O O O O Si Si O O O O O O O O Hf Hf O Hf Hf O O Hf O O Hf Hf O O O Hf O O O O O O O Hf O O Hf Hf Hf Hf O O Hf Hf O O O Hf Hf O O O O O O Hf O O Hf Hf O O O O Hf O O Hf O O O Hf O Hf O O O O O Nb O O Nb Na O O Na Nb Na O Na O Nb O O", "tags": "01010001011101111101010101100000111011110001101110110101101000011001101012222211222222211221121212121111111222211221222111212212121221111122111111111111111111111111", "positions_angstrom": [[0.085, 1.847, 6.319], [1.092, 8.207, 9.355], [5.733, 1.923, 8.981], [1.521, 2.783, 10.937], [9.48, 2.924, 5.687], [9.494, 8.159, 6.259], [8.336, 3.964, 6.314], [1.111, 9.451, 12.161], [6.788, 7.422, 6.029], [3.053, 2.932, 11.354], [6.869, 2.354, 10.03], [0.234, 9.867, 16.023], [6.843, 3.628, 5.74], [3.294, 6.77, 11.638], [4.782, 7.296, 11.23], [3.168, 4.28, 12.321], [5.845, 6.086, 11.442], [2.444, 9.351, 13.052], [8.656, 5.58, 6.21], [8.409, 9.783, 13.06], [0.212, 9.227, 6.61], [0.998, 4.141, 10.015], [4.4, 2.756, 8.586], [1.027, 5.251, 11.292], [8.275, 7.118, 6.69], [8.782, 7.172, 9.784], [1.504, 9.202, 10.591], [4.267, 8.167, 5.247], [3.259, 9.254, 5.998], [3.869, 7.798, 8.366], [1.657, 8.867, 5.886], [5.261, 3.991, 6.001], [1.654, 10.564, 16.408], [8.328, 5.855, 10.604], [8.359, 8.379, 10.816], [4.216, 2.88, 5.376], [5.099, 8.568, 12.182], [7.137, 2.535, 12.949], [8.876, 8.381, 12.366], [3.94, 3.16, 10.06], [1.594, 2.156, 5.77], [10.28, 0.24, 6.123], [2.362, 7.375, 8.794], [4.77, 7.903, 9.718], [10.492, 8.289, 12.424], [8.092, 7.309, 8.311], [8.295, 1.736, 9.566], [3.653, 1.876, 12.408], [6.713, 3.955, 10.091], [3.715, 9.208, 7.568], [7.078, 5.049, 11.211], [8.657, 1.908, 13.25], [5.203, 6.975, 5.926], [6.627, 4.896, 17.912], [8.313, 3.641, 7.895], [6.603, 1.792, 11.554], [9.441, 0.474, 13.471], [0.012, 2.103, 7.92], [10.392, 7.166, 9.666], [4.516, 6.73, 7.366], [3.172, 1.799, 6.047], [5.078, 5.465, 5.301], [3.427, 1.845, 7.658], [1.814, 4.444, 8.756], [9.924, 3.692, 9.943], [3.462, 0.288, 5.49], [4.916, 3.97, 7.613], [0.423, 8.463, 15.165], [7.412, 4.118, 12.532], [9.313, 2.744, 8.788], [2.264, 5.676, 12.228], [0.502, 9.185, 8.228], [9.052, 1.512, 18.069], [4.494, 4.809, 21.832], [2.018, 3.054, 23.59], [4.827, 6.558, 23.644], [10.076, 3.051, 23.644], [2.018, 6.556, 23.591], [9.209, 4.735, 18.067], [4.239, 8.959, 13.959], [3.384, 10.055, 22.117], [7.267, 10.057, 23.588], [5.972, 8.304, 23.218], [0.72, 4.801, 23.22], [4.494, 1.306, 21.833], [1.966, 8.306, 21.631], [0.719, 8.302, 23.218], [6.208, 6.524, 19.753], [3.847, 10.09, 20.008], [0.722, 1.302, 23.22], [8.635, 10.054, 22.117], [8.297, 7.154, 13.248], [4.103, 2.637, 15.993], [9.746, 1.303, 21.832], [10.455, 1.362, 19.693], [7.217, 8.302, 21.631], [7.206, 8.336, 18.437], [2.018, 10.054, 23.59], [6.385, 10.412, 19.448], [7.268, 6.557, 23.591], [1.667, 6.133, 13.656], [1.764, 5.668, 16.528], [5.125, 4.766, 19.64], [1.809, 3.005, 14.435], [6.934, 10.543, 16.55], [7.856, 6.439, 18.428], [10.456, 4.756, 19.719], [3.383, 6.558, 22.117], [5.969, 1.305, 23.219], [4.826, 10.055, 23.644], [7.264, 3.054, 23.589], [8.152, 10.104, 18.231], [5.55, 8.497, 19.704], [10.077, 6.552, 23.642], [1.967, 4.805, 21.634], [4.554, 10.719, 14.744], [8.633, 3.052, 22.118], [8.634, 6.553, 22.117], [4.824, 3.058, 23.645], [1.303, 10.534, 19.132], [3.86, 3.068, 20.035], [3.415, 7.678, 15.212], [9.744, 4.801, 21.833], [8.968, 3.084, 20.087], [3.384, 3.057, 22.117], [7.216, 1.304, 21.633], [0.866, 3.066, 19.116], [5.969, 4.806, 23.22], [5.34, 4.317, 16.276], [7.214, 4.806, 21.634], [6.281, 2.903, 19.42], [1.967, 1.307, 21.632], [9.745, 8.304, 21.83], [2.805, 6.55, 18.242], [4.421, 0.77, 17.691], [4.173, 4.688, 14.628], [4.966, 1.342, 19.7], [3.698, 6.294, 20.038], [4.495, 8.307, 21.83], [10.076, 10.052, 23.644], [7.937, 3.174, 18.29], [1.865, 8.131, 17.368], [2.754, 9.86, 17.998], [9.045, 6.442, 20.008], [9.92, 0.382, 15.0], [0.258, 0.349, 12.483], [1.152, 6.188, 19.21], [6.601, 2.69, 16.668], [5.558, 1.107, 16.093], [6.623, 5.371, 15.114], [4.197, 8.234, 18.256], [1.692, 7.062, 15.354], [4.921, 0.178, 11.14], [9.76, 9.484, 17.248], [4.126, 4.972, 17.792], [10.587, 3.259, 12.76], [3.544, 2.995, 14.153], [0.258, 8.342, 19.716], [8.332, 7.058, 16.459], [1.78, 3.196, 16.926], [5.989, 8.22, 14.843], [7.357, 7.018, 14.92], [6.069, 2.327, 14.124], [9.136, 10.186, 19.994]]}, "run_times": ["melt and quench of 2 cells with the learned potential PET-MAD, 64 runs (164 atoms): 2,143 to 8,063 s each on 4 vCPUs (AMD EPYC, Intel Xeon).", "r²SCAN relaxation, 127 runs (164 atoms): 98 to 1,112 s each on 16 vCPUs (AMD EPYC, Intel Xeon).", "HSE06 single point, 3 runs (164 atoms): 463 to 929 s each on 16 vCPUs (AMD EPYC, Intel Xeon)."]}